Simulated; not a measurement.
{"molecule": "TiCp(OH)3", "what": "How (cyclopentadienyl)trihydroxotitanium ionises, takes up an electron and breaks into ions, in the gas", "formula": "C5H8O3Ti", "ligands": {"Cp": "cyclopentadienyl", "OH": "hydroxo"}, "about": "Each species is calculated as one molecule in vacuum, in its lowest form found. Molecules are chosen to fill series, and some have never been made.", "series": ["The ions of MCp(OH)3, in the gas", "The ions of Ti(OH)3X, in the gas", "The ions of TiCpX3, in the gas", "The ions of TiCp(OH)ₙ, in the gas", "Ions by the loss of Cp from MCp(OH)3, in the gas", "Ions by the loss of X from Ti(OH)3X, in the gas", "Ions by the loss of Cp from TiCpX3, in the gas", "Ions by the loss of Cp from TiCp(OH)ₙ, in the gas", "Ions by the loss of OH from MCp(OH)3, in the gas", "Ions by the loss of OH from Ti(OH)3X, in the gas", "Ions by the loss of X from TiCpX3, in the gas", "Ions by the loss of OH from TiCp(OH)ₙ, in the gas"], "method": {"program": "PySCF 2.15.1, with density fitting. Our own code converges most of its orbitals, by direct minimisation, moves the atoms, and does some of its sums in a faster order.", "structures": "Relaxed in ωB97X-D3(BJ) and def2-TZVP (def2-SVP on C and H past 12 atoms), with core potentials beyond Kr, and with diffuse s and p functions for an anion. Differences of its forces gave the harmonic vibrations. Hirshfeld's charges and spins rest on spherical, spin-restricted Hartree–Fock atoms in their ground configurations, with fractional fillings.", "search": "A neutral's shapes, conformers and spins were searched with the learned potential OrbMol-v2, and then with DFT. Each ion was relaxed in its likely spins, first in def2-SVP, from the neutral's structure, from forms that the potential proposed and, with up to 8 atoms, from stretched and bent ones. It's the lowest form that any start reached, even if its bonds changed. Other isomers weren't searched for, and may lie lower.", "energies": "Differences of single points on those structures, with all electrons and scalar relativity (X2C), in x2c-TZVPPall with diffuse s, p and d functions (on H, x2c-TZVPall with a diffuse s). Each electronic state is the lowest found in ωB97X-D3(BJ), and the other methods start from it. Open shells are unrestricted, and so is a singlet where that was found to lower it. The main method is ωB97M-V, whose VV10 term is added after convergence, and B2GP-PLYP is a double hybrid. Each species has the spin that is lowest in ωB97M-V, unless all three other functionals put another lower. PBE0, and r²SCAN more so, tend to spread a hole or an extra electron too widely, which makes such ions too stable. An anion counts only if it holds its electron, in ωB97M-V and at its own structure, since the energy of one that doesn't depends on the basis.", "shared_terms": "Every method's value includes the same spin–orbit shift, from two-component X2C with Boettger's screening, in a split-valence basis, with 30% exact and 70% non-collinear Slater exchange, whose spin part is scaled where a transition metal's spin would otherwise change. In tests that scaling itself lowered a state by up to 0.14 eV (2% of an ionisation energy), and which states had it isn't recorded. The shift can also miss much of a degenerate level's lowering, which matters most in small radicals of heavy metals. Adiabatic values and thresholds are for 0 K, with the same unscaled zero-point energies. Vertical ones have none. An affinity is positive where the anion lies below the neutral.", "neutrals_whose_search_was_refined_in_PBE0-D3(BJ)_in_dft": ["TiCp(OH)3", "Ti(OH)3", "Cp", "TiCp(OH)2", "OH"]}, "checks_against_measurements": ["On 24 measured vertical ionisation energies of transition metals' compounds (d⁰ and d¹⁰ halides and oxides, metallocenes and two carbonyls), ωB97M-V is off by a mean of 0.22 eV (2.3%), which passes the limit of 5% that was set beforehand, as do its trends. It had no case like this one, so this counts as unchecked.", "On 23 measured adiabatic ionisation energies of transition metals' compounds (small oxides, carbonyls, Cp compounds and three monofluorides), ωB97M-V is off by a mean of 0.22 eV (2.9%), which passes the limit of 5% that was set beforehand, as do its trends. It had no case like this one, so this counts as unchecked.", "On 36 measured adiabatic electron affinities of transition metals' compounds (mostly oxides and carbonyls, with only two halides), ωB97M-V is off by a mean of 0.20 eV (9.8%), which passes the limit of 12% that was set beforehand, as do its trends. It had no case like this one, so this counts as unchecked.", "On 14 measured vertical detachment energies (two thirds of them of metal halides' closed-shell anions), ωB97M-V is off by a mean of 0.13 eV (2.7%), but that is too few to judge. It gave no value for 1 more. Its mean signed error is -2.0%, and its largest is 0.22 eV. Its differences between related molecules are 17% off, and 5 of the 5 that are clearly not zero have the right sign. The other methods' mean errors are PBE0-D3(BJ) 11.1% on 14, r²SCAN-D4 15.0% on 14, B2GP-PLYP-D3(BJ) 5.4% on 14, CCSD(T) 1.2% on 14.", "On 16 measured thresholds of dissociative ionisation (of halomethanes, three hydrides and three carbonyls), ωB97M-V is off by a mean of 0.25 eV (2.1%), which passes the limit of 3% that was set beforehand, as do its trends. It had no case like this one, so this counts as unchecked.", "Vertical affinities and the other thresholds have no check of their own."], "check_of_the_search": "120 of these molecules, of up to 25 atoms, were drawn at random and calculated again from other starts, with twice the search. Of 63 main-group ones, 59 kept their ionisation energies and adiabatic affinity within 0.05 eV (about 0.5% of an ionisation energy), and in 1 a value changed by over 0.2 eV or only one search found the ion. Of 57 with a transition metal, 54 kept their ionisation energies and adiabatic affinity within 0.05 eV (about 0.5% of an ionisation energy), and in none a value changed by over 0.2 eV or only one search found the ion.", "check_in_a_second_code": "Psi4 1.11 repeated ωB97M-V's single points for 56 small molecules drawn at random, from its own first guess and with no search for the electronic state. Of 99 adiabatic ionisation energies and affinities, 88 agree within 0.02 eV (about 0.2% of an ionisation energy, or 1% of an affinity), and 9 differ by over 0.1 eV. In 8 of those Psi4's total energies are the higher, as they would be if it stopped in a higher state. The median difference is 0.3 meV. ", "doubts": ["For 53 smaller compounds of Ti(IV), ωB97M-V's adiabatic affinities were a median 0.24 eV (14%) above CCSD(T)'s, its covalent bond energies 0.31 eV (8%) below, and its thresholds of attachment 0.37 eV (15%) below. The double hybrid's medians were within about 0.1 eV.", "Some of these results are doubtful; see the notes after them."], "ionisation": {"vertical_ionisation_energy": {"eV": {"ωB97M-V": 9.14, "PBE0-D3(BJ)": 9.01, "r²SCAN-D4": 8.83, "B2GP-PLYP-D3(BJ)": 9.14}, "agreement": "They agree on its sign, and span 0.31 eV (3% of ωB97M-V's).", "of_which_eV": {"spin–orbit": 0.0}}, "adiabatic_ionisation_energy": {"eV": {"ωB97M-V": 8.28, "PBE0-D3(BJ)": 8.21, "r²SCAN-D4": 8.12, "B2GP-PLYP-D3(BJ)": 8.31}, "agreement": "They agree on its sign, and span 0.19 eV (2% of ωB97M-V's).", "of_which_eV": {"zero-point": -0.1, "spin–orbit": 0.0}}, "the_ion's_relaxation_from_the_neutral's_structure_in_ωB97M-V_eV": -0.76, "the_orbital_that_is_emptied_in_ωB97M-V": {"percent_on": {"C 2p": 78, "O 2p": 11, "Ti 3d": 8}, "rms_radius_Å": 1.9, "without_that_electron_it_is_a": "doublet"}}, "attachment": {"adiabatic_electron_affinity": {"eV": {"ωB97M-V": 0.72, "PBE0-D3(BJ)": 0.52, "r²SCAN-D4": 0.29, "B2GP-PLYP-D3(BJ)": 0.43}, "agreement": "They agree on its sign, and span 0.43 eV (60% of ωB97M-V's).", "of_which_eV": {"zero-point": 0.06, "spin–orbit": 0.0}}, "anion's_vertical_detachment_energy": {"eV": {"ωB97M-V": 1.34, "PBE0-D3(BJ)": 1.13, "r²SCAN-D4": 0.8, "B2GP-PLYP-D3(BJ)": 0.98}, "agreement": "They agree on its sign, and span 0.54 eV (40% of ωB97M-V's).", "of_which_eV": {"spin–orbit": 0.0}}, "the_extra_electron's_orbital_in_the_relaxed_anion_in_ωB97M-V": {"percent_on": {"Ti 3d": 82, "O 2p": 5, "beyond the free atoms' filled and partly filled shells": 7}, "rms_radius_Å": 1.2, "without_that_electron_it_is_a": "singlet"}, "notes": ["At the neutral's structure, TiCp(OH)3⁻ isn't bound in these calculations, so no vertical affinity is given."]}, "breaking": {"a_threshold_is": "The least energy that an electron has to bring, for two parts at rest in their lowest forms. An ion can appear later than that, since no barrier or rate of breaking is calculated, and attachment happens only at the molecule's resonances, which aren't calculated either. A negative threshold means that the step gives out energy. To break a bond into neutrals or an ion pair, an electron usually has to excite the molecule first, which can take several eV more than the energy given. Only the breaks that are listed were calculated, and another, such as one within a ligand or the loss of H2 or HX, may need less.", "breaks": [{"parts": [{"species": "Ti(OH)3", "name": "trihydroxotitanium", "spins": {"Ti(OH)3": "doublet", "Ti(OH)3⁺": "singlet", "Ti(OH)3⁻": "singlet"}, "in_ωB97M-V_eV": {"adiabatic ionisation energy": 7.46, "adiabatic electron affinity": 0.18}}, {"species": "Cp", "name": "cyclopentadienyl radical", "spins": {"Cp": "doublet", "Cp⁺": "triplet", "Cp⁻": "singlet"}, "in_ωB97M-V_eV": {"adiabatic ionisation energy": 8.32, "adiabatic electron affinity": 1.78}}], "thresholds": [{"bond dissociation energy at 0 K": "TiCp(OH)3 → Ti(OH)3 + Cp", "eV": {"ωB97M-V": 2.78, "PBE0-D3(BJ)": 2.87, "r²SCAN-D4": 3.06, "B2GP-PLYP-D3(BJ)": 3.11}, "agreement": "They agree on its sign, and span 0.33 eV (12% of ωB97M-V's).", "of_which_eV": {"zero-point": -0.23, "spin–orbit": 0.0}}, {"dissociative ionisation": "e⁻ + TiCp(OH)3 → Ti(OH)3⁺ + Cp + 2 e⁻", "eV": {"ωB97M-V": 10.24, "PBE0-D3(BJ)": 10.21, "r²SCAN-D4": 10.19, "B2GP-PLYP-D3(BJ)": 10.39}, "agreement": "They agree on its sign, and span 0.20 eV (2% of ωB97M-V's).", "of_which_eV": {"zero-point": -0.18, "spin–orbit": 0.0}, "dissociation_energy_of_TiCp(OH)3⁺_into_these_in_ωB97M-V_eV": 1.96}, {"dissociative ionisation": "e⁻ + TiCp(OH)3 → Ti(OH)3 + Cp⁺ + 2 e⁻", "eV": {"ωB97M-V": 11.1, "PBE0-D3(BJ)": 11.11, "r²SCAN-D4": 11.26, "B2GP-PLYP-D3(BJ)": 11.3}, "agreement": "They agree on its sign, and span 0.20 eV (2% of ωB97M-V's).", "of_which_eV": {"zero-point": -0.16, "spin–orbit": 0.0}, "dissociation_energy_of_TiCp(OH)3⁺_into_these_in_ωB97M-V_eV": 2.81}, {"dissociative attachment": "e⁻ + TiCp(OH)3 → Ti(OH)3⁻ + Cp", "eV": {"ωB97M-V": 2.6, "PBE0-D3(BJ)": 2.8, "r²SCAN-D4": 2.94, "B2GP-PLYP-D3(BJ)": 2.93}, "agreement": "They agree on its sign, and span 0.34 eV (13% of ωB97M-V's).", "of_which_eV": {"zero-point": -0.31, "spin–orbit": 0.0}, "dissociation_energy_of_TiCp(OH)3⁻_into_these_in_ωB97M-V_eV": 3.32}, {"dissociative attachment": "e⁻ + TiCp(OH)3 → Ti(OH)3 + Cp⁻", "eV": {"ωB97M-V": 1.0, "PBE0-D3(BJ)": 1.14, "r²SCAN-D4": 1.37, "B2GP-PLYP-D3(BJ)": 1.27}, "agreement": "They agree on its sign, and span 0.37 eV (37% of ωB97M-V's).", "of_which_eV": {"zero-point": -0.23, "spin–orbit": 0.0}, "dissociation_energy_of_TiCp(OH)3⁻_into_these_in_ωB97M-V_eV": 1.72}, {"ion pair": "e⁻ + TiCp(OH)3 → Ti(OH)3⁺ + Cp⁻ + e⁻", "eV": {"ωB97M-V": 8.46, "PBE0-D3(BJ)": 8.48, "r²SCAN-D4": 8.5, "B2GP-PLYP-D3(BJ)": 8.56}, "agreement": "They agree on its sign, and span 0.10 eV (1% of ωB97M-V's).", "of_which_eV": {"zero-point": -0.18, "spin–orbit": 0.0}}]}, {"parts": [{"species": "TiCp(OH)2", "name": "(cyclopentadienyl)dihydroxotitanium", "spins": {"TiCp(OH)2": "doublet", "TiCp(OH)2⁺": "singlet", "TiCp(OH)2⁻": "triplet"}, "in_ωB97M-V_eV": {"adiabatic ionisation energy": 6.86, "adiabatic electron affinity": 0.01}}, {"species": "OH", "name": "hydroxyl radical", "spins": {"OH": "doublet", "OH⁺": "triplet", "OH⁻": "singlet"}, "in_ωB97M-V_eV": {"adiabatic ionisation energy": 12.98, "adiabatic electron affinity": 1.7}}], "thresholds": [{"bond dissociation energy at 0 K": "TiCp(OH)3 → TiCp(OH)2 + OH", "eV": {"ωB97M-V": 3.83, "PBE0-D3(BJ)": 3.86, "r²SCAN-D4": 4.17, "B2GP-PLYP-D3(BJ)": 4.11}, "agreement": "They agree on its sign, and span 0.34 eV (9% of ωB97M-V's).", "of_which_eV": {"zero-point": -0.15, "spin–orbit": 0.0}}, {"dissociative ionisation": "e⁻ + TiCp(OH)3 → TiCp(OH)2⁺ + OH + 2 e⁻", "eV": {"ωB97M-V": 10.69, "PBE0-D3(BJ)": 10.6, "r²SCAN-D4": 10.75, "B2GP-PLYP-D3(BJ)": 10.69}, "agreement": "They agree on its sign, and span 0.15 eV (1% of ωB97M-V's).", "of_which_eV": {"zero-point": -0.12, "spin–orbit": 0.0}, "dissociation_energy_of_TiCp(OH)3⁺_into_these_in_ωB97M-V_eV": 2.4}, {"dissociative ionisation": "e⁻ + TiCp(OH)3 → TiCp(OH)2 + OH⁺ + 2 e⁻", "eV": {"ωB97M-V": 16.81, "PBE0-D3(BJ)": 16.81, "r²SCAN-D4": 17.16, "B2GP-PLYP-D3(BJ)": 17.04}, "agreement": "They agree on its sign, and span 0.35 eV (2% of ωB97M-V's).", "of_which_eV": {"zero-point": -0.19, "spin–orbit": 0.0}, "dissociation_energy_of_TiCp(OH)3⁺_into_these_in_ωB97M-V_eV": 8.52}, {"dissociative attachment": "e⁻ + TiCp(OH)3 → TiCp(OH)2⁻ + OH", "eV": {"ωB97M-V": 3.82, "PBE0-D3(BJ)": 3.86, "r²SCAN-D4": 4.18, "B2GP-PLYP-D3(BJ)": 4.2}, "agreement": "They agree on its sign, and span 0.38 eV (10% of ωB97M-V's).", "of_which_eV": {"zero-point": -0.24, "spin–orbit": 0.0}, "dissociation_energy_of_TiCp(OH)3⁻_into_these_in_ωB97M-V_eV": 4.55}, {"dissociative attachment": "e⁻ + TiCp(OH)3 → TiCp(OH)2 + OH⁻", "eV": {"ωB97M-V": 2.13, "PBE0-D3(BJ)": 2.28, "r²SCAN-D4": 2.56, "B2GP-PLYP-D3(BJ)": 2.37}, "agreement": "They agree on its sign, and span 0.43 eV (20% of ωB97M-V's).", "of_which_eV": {"zero-point": -0.15, "spin–orbit": 0.0}, "dissociation_energy_of_TiCp(OH)3⁻_into_these_in_ωB97M-V_eV": 2.85}, {"ion pair": "e⁻ + TiCp(OH)3 → TiCp(OH)2⁺ + OH⁻ + e⁻", "eV": {"ωB97M-V": 8.99, "PBE0-D3(BJ)": 9.02, "r²SCAN-D4": 9.14, "B2GP-PLYP-D3(BJ)": 8.95}, "agreement": "They agree on its sign, and span 0.19 eV (2% of ωB97M-V's).", "of_which_eV": {"zero-point": -0.12, "spin–orbit": 0.0}}]}], "notes": ["In ωB97M-V the lowest dissociative ionisation here is e⁻ + TiCp(OH)3 → Ti(OH)3⁺ + Cp + 2 e⁻, at 10.24 eV. It's the lowest in the other methods too.", "In ωB97M-V the lowest dissociative attachment here is e⁻ + TiCp(OH)3 → Ti(OH)3 + Cp⁻, at 1.00 eV. It's the lowest in the other methods too."]}, "structures": [{"species": "TiCp(OH)3", "spin": "singlet", "in_ωB97X-D3(BJ)": {"parts": [{"part": "Ti", "count": 1, "Hirshfeld_charge_e": 0.53}, {"part": "Cp", "count": 1, "distances_Å": {"Ti–C": [2.363, 2.363, 2.369, 2.369, 2.372]}, "Hirshfeld_charge_e": 0.05}, {"part": "OH", "count": 2, "distances_Å": {"Ti–O": 1.813}, "Hirshfeld_charge_e": -0.19}, {"part": "OH", "count": 1, "distances_Å": {"Ti–O": 1.843}, "Hirshfeld_charge_e": -0.21}], "angles_degrees": {"Cp–Ti–O": [111, 117], "O–Ti–O": [102, 105]}, "zero_point_energy_eV": 3.398, "atoms_Å": "Ti 0.000 0.000 0.000; C 0.951 1.914 -1.009; C -0.160 2.353 -0.251; C -1.326 1.780 -0.809; C -0.938 1.001 -1.932; C 0.467 1.083 -2.054; H 1.995 2.146 -0.801; H -0.115 2.950 0.658; H -2.339 1.894 -0.423; H -1.598 0.405 -2.562; H 1.073 0.561 -2.795; O 1.459 -1.043 -0.268; H 2.318 -0.879 -0.661; O 0.115 0.518 1.765; H 0.218 -0.225 2.373; O -1.344 -1.217 -0.037; H -2.273 -1.158 -0.270"}}, {"species": "TiCp(OH)3⁺", "spin": "doublet", "⟨S²⟩_in_ωB97M-V": 0.76, "starts_relaxed": {"by the learned potential": 36, "by DFT": 2}, "in_ωB97X-D3(BJ)": {"parts": [{"part": "Ti", "count": 1, "Hirshfeld_charge_e": 0.67, "Hirshfeld_spin": 0.01}, {"part": "Cp", "count": 1, "distances_Å": {"Ti–C": [2.384, 2.589, 2.598, 2.833, 2.839]}, "Hirshfeld_charge_e": 0.58, "Hirshfeld_spin": 0.89}, {"part": "OH", "count": 2, "distances_Å": {"Ti–O": 1.76}, "Hirshfeld_charge_e": -0.09, "Hirshfeld_spin": 0.05}, {"part": "OH", "count": 1, "distances_Å": {"Ti–O": 1.75}, "Hirshfeld_charge_e": -0.08, "Hirshfeld_spin": 0.0}], "angles_degrees": {"Cp–Ti–O": [101, 103, 125], "O–Ti–O": [107, 108, 113]}, "zero_point_energy_eV": 3.301, "atoms_Å": "Ti 0.000 0.000 0.000; C 1.171 2.272 -1.221; C 0.304 2.806 -0.305; C -1.040 2.303 -0.607; C -0.948 1.389 -1.690; C 0.402 1.416 -2.129; H 2.248 2.434 -1.280; H 0.546 3.476 0.521; H -1.956 2.589 -0.085; H -1.782 0.900 -2.194; H 0.806 0.890 -2.998; O 1.599 -0.651 -0.342; H 2.449 -0.904 0.036; O -0.176 0.589 1.657; H -0.632 0.273 2.449; O -1.164 -1.289 -0.214; H -1.249 -2.216 -0.468"}}, {"species": "TiCp(OH)3⁻", "spin": "doublet", "⟨S²⟩_in_ωB97M-V": 0.75, "starts_relaxed": {"by the learned potential": 36, "by DFT": 3}, "in_ωB97X-D3(BJ)": {"parts": [{"part": "Ti", "count": 1, "Hirshfeld_charge_e": 0.35, "Hirshfeld_spin": 0.88}, {"part": "Cp", "count": 1, "distances_Å": {"Ti–C": [2.409, 2.451, 2.453, 2.504, 2.506]}, "Hirshfeld_charge_e": -0.34, "Hirshfeld_spin": 0.05}, {"part": "OH", "count": 1, "distances_Å": {"Ti–O": 1.913}, "Hirshfeld_charge_e": -0.3, "Hirshfeld_spin": 0.0}, {"part": "OH", "count": 1, "distances_Å": {"Ti–O": 1.967}, "Hirshfeld_charge_e": -0.36, "Hirshfeld_spin": 0.04}, {"part": "OH", "count": 1, "distances_Å": {"Ti–O": 1.934}, "Hirshfeld_charge_e": -0.35, "Hirshfeld_spin": 0.03}], "angles_degrees": {"Cp–Ti–O": [110, 119, 122], "O–Ti–O": [87, 107, 109]}, "zero_point_energy_eV": 3.34, "atoms_Å": "Ti 0.000 0.000 0.000; C -2.459 -0.440 0.162; C -2.188 0.151 -1.094; C -1.707 1.467 -0.860; C -1.693 1.689 0.545; C -2.156 0.508 1.173; H -2.773 -1.471 0.332; H -2.257 -0.337 -2.066; H -1.355 2.163 -1.622; H -1.356 2.598 1.046; H -2.202 0.327 2.248; O 0.247 -1.348 1.335; H 1.145 -1.696 1.297; O 1.502 1.258 0.164; H 1.415 1.902 0.874; O 0.818 -0.579 -1.654; H 1.655 -0.105 -1.735"}}], "notes_on_the_results": {"doubts": ["The singlet of TiCp(OH)2⁻ lies too close to its triplet to be sure of its spin."]}, "run_times": ["ωB97X-D3(BJ) relaxations of a neutral species, with its vibrations, and its single points in four functionals and with spin–orbit coupling, and its ions at that structure, its Hartree–Fock orbitals and its dipole in small fields, in PySCF, 2 runs (15 to 17 atoms): 1,207 to 1,454 s each on 8 vCPUs (AMD EPYC, Intel Xeon).", "search over the ions' shapes, conformers and spins, with the learned potential OrbMol-v2, 4 runs (7 to 17 atoms): 28 to 142 s each on 4 vCPUs (AMD EPYC, Intel Xeon).", "ωB97X-D3(BJ) relaxations of a cation, with its vibrations, and its single points in four functionals and with spin–orbit coupling, in PySCF, 2 runs (15 to 17 atoms): 839 to 1,895 s each on 8 vCPUs (AMD EPYC).", "ωB97X-D3(BJ) relaxations of an anion, with its vibrations, and its single points in four functionals and with spin–orbit coupling, in PySCF, 2 runs (15 to 17 atoms): 2,177 to 2,495 s each on 8 vCPUs (AMD EPYC).", "ωB97X-D3(BJ) relaxations of a neutral species, with its vibrations, and its single points in four functionals and with spin–orbit coupling, and its ions at that structure, its Hartree–Fock orbitals and its dipole in small fields, in PySCF, 3 runs (2 to 10 atoms): 21 to 659 s each on 4 vCPUs (AMD EPYC).", "ωB97X-D3(BJ) relaxations of a cation, with its vibrations, and its single points in four functionals and with spin–orbit coupling, in PySCF, 3 runs (2 to 10 atoms): 16 to 537 s each on 4 vCPUs (AMD EPYC).", "ωB97X-D3(BJ) relaxations of an anion, with its vibrations, and its single points in four functionals and with spin–orbit coupling, in PySCF, 3 runs (2 to 10 atoms): 16 to 1,124 s each on 4 vCPUs (AMD EPYC)."]}